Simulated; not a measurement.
{"formula": "BaU2O7", "space_group": "I4_1/amd", "property": "dielectric response", "method": {"name": "r²SCAN perturbation theory, at 0 K", "program": "dft", "known_error": "In our tests against measurements, in r²SCAN, electronic permittivities under 5, in transition metals' compounds, were typically 10% off (4 crystals), and static ones under 20 were 4% off (85, mostly measured at room temperature), but no tested crystal had Pa or a heavier actinide."}, "notes": ["The indices and the reflectance, at normal incidence, hold well below the gap and above the vibrations, and the polarisability is by Clausius and Mossotti's relation. A single permittivity is a mean over directions, and the single index and the reflectance follow from the mean electronic permittivity. The principal indices are listed lowest first, and the birefringence is their spread.", "Tensors have x along a and y in the plane of a and b, and a Born tensor is that of the atom at its site's listed position, with a row for each direction of the field. An element's sites are numbered in the structure's order.", "The listed frequencies are harmonic, at Γ and transverse, with each degenerate set given once. Stability away from Γ wasn't calculated.", "The values leave out spin–orbit coupling.", "The remaining notes are on the crystal's structure and ground state.", "Where empty 5f levels set the gap, that in r²SCAN can be far narrower than a hybrid functional's, and we haven't tested it against measurement.", "With spin–orbit coupling a gap in r²SCAN is usually too narrow, so it needn't be nearer the real one than the gap without."], "values": {"static_permittivity": 17.6, "electronic_permittivity": 4.29, "ionic_permittivity": 13.3, "refractive_index": 2.07, "principal_refractive_indices": [1.871, 2.166, 2.166], "birefringence": 0.295, "reflectance_below_the_gap": 0.122, "electronic_polarisability_Å3_per_formula_unit": 19.2, "static_permittivity_tensor": [[19.2, 0, 0], [0, 19.2, 0], [0, 0, 14.5]], "electronic_permittivity_tensor": [[4.69, 0, 0], [0, 4.69, 0], [0, 0, 3.5]], "born_charges_e": [{"site": "Ba", "mean": 3.09, "tensor": [[3.24, 0, 0], [0, 3.24, 0], [0, 0, 2.78]]}, {"site": "U", "mean": 5.69, "tensor": [[5.6, 0, 0], [0, 7.68, 0.95], [0, -0.85, 3.8]]}, {"site": "O1", "mean": -2.38, "tensor": [[-2.08, 0, 0], [0, -2.08, 0], [0, 0, -2.97]]}, {"site": "O2", "mean": -2.42, "tensor": [[-5.0, 0, 0], [0, -0.71, 0], [0, 0, -1.54]]}, {"site": "O3", "mean": -1.81, "tensor": [[-3.2, 0, 0], [0, -1.16, -0.02], [0, -0.08, -1.09]]}], "infrared_active_frequencies_cm-1": [50, 54, 73, 102, 166, 192, 221, 280, 291, 295, 364, 397, 439, 504, 729], "permittivity_that_each_adds": [1.77, 1.65, 2.5, 0.47, 0.34, 1.22, 0.78, 1.05, 0.19, 0.05, 0.0, 2.39, 0.4, 0.0, 0.5], "other_optical_frequencies_cm-1": [59, 69, 91, 112, 113, 118, 124, 183, 189, 219, 243, 302, 306, 322, 357, 359, 387, 432, 477, 484, 550, 700, 733, 734, 740, 742], "highest_polar_longitudinal_frequency_cm-1": 812}, "structure": {"origin_choice": 2, "cell": {"a": 7.16, "c": 11.995}, "sites": [["Ba", "4a", 0, 0.75, 0.125], ["U", "8d", 0, 0, 0.5], ["O", "4b", 0, 0.25, 0.375], ["O", "8e", 0, 0.25, 0.1539], ["O", "16f", 0.2383, 0, 0]], "relaxed_in": "r²SCAN", "starting_structure": "a calculated one from the Materials Project"}, "ground_state": {"method": "r²SCAN", "program": "dft", "energy_above_hull_meV_per_atom": 0, "magnetic_order": "none"}, "notes_on_the_results": {"notes": ["Of the 13.3 that the ions add to the mean permittivity, 2.50 comes from the vibration at 73 cm⁻¹ (kinetic energy 64% Ba and 31% U), 2.39 from that at 397 cm⁻¹ (96% O) and 1.77 from that at 50 cm⁻¹ (76% U, 12% Ba and 12% O). The polar vibrations' mean frequency, weighted by what each adds and taken over inverse squares, is 84 cm⁻¹.", "The lowest optical vibration's kinetic energy is 76% U, 12% Ba and 12% O, and the highest one's 100% O.", "The structure's symmetry forbids piezoelectricity."]}, "run_times": {"this_property": ["r²SCAN DFPT Γ-point phonons, permittivity and Born charges with their ground state (20 atoms, 75 k-points, 144-point k-mesh for the field's response in a reduced basis): 13 min on 16 vCPUs (AMD EPYC)."]}}